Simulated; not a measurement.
{"formula": "PdUSe3", "space_group": "Pnma", "property": "optical response and colour of a metal", "method": {"name": "r²SCAN", "program": "dft", "known_error": "In our tests on 21 metals, its reflectance near 633 nm missed the measured one by 4 percentage points in the median, but by 19 to 28 in copper, TiN and AuAl₂, and in an earlier test by 38 in VN."}, "notes": ["The spectrum is that of independent particles, without local fields or spin–orbit coupling. The free electrons' damping isn't calculated, but taken as 0.1 eV. The transitions between bands are smeared by 0.1 eV, and their lifetimes, which would smooth peaks and dips, are left out.", "A reflectance is a flat surface's at normal incidence, and the colour is that of its mirror reflection in daylight. They and ε are means over polarisations. The film is free-standing and has that mean ε, and the sunlight is AM1.5G. The sphere is far smaller than the wavelength, and a value for a range is a mean over photon energy.", "These are the figures of the magnetic order that is given, and can change much with that order. The plasma energy and colour can be far off if the moments are false. Correlation, which makes the electrons of a narrow f band heavier, is left out, so the real plasma energies are probably lower. r²SCAN misplaces the f levels of uranium, so the transitions from or to them are unreliable.", "The remaining notes are on the crystal's structure and ground state.", "A partly filled 5f shell has several states in r²SCAN, and a calculation can end in one that is up to 0.1 eV per atom above the lowest, with another gap and another ranking of the magnetic orders.", "The ground state's moments on uranium are the spins alone, without the orbital moments that spin–orbit coupling brings. The real moments on uranium, and their order, may be quite different, or they may vanish.", "r²SCAN puts the filled 5f levels of uranium too high and the empty ones too low, which can close a gap, and then makes its magnetic order unreliable.", "r²SCAN can give a metal moments that are too large, or that the real one lacks, and can choose the wrong order."], "caution": "Some of these results are doubtful; see the notes after them.", "structure": {"cell": {"a": 8.106, "b": 8.776, "c": 6.373}, "sites": [["Pd", "4a", 0, 0, 0], ["U", "4c", 0.1316, 0.25, 0.4348], ["Se", "4c", 0.4362, 0.25, 0.6666], ["Se", "8d", 0.1541, 0.5564, 0.6712]], "relaxed_in": "r²SCAN", "starting_structure": "a measured one from the Crystallography Open Database"}, "values": {"unscreened_plasma_energy_of_free_electrons_eV": null, "polarisation_of_plasmon_and_onset": "none, as they are those of the mean ε", "lowest_plasmon_eV": null, "interband_onset_eV": null, "reflectance_percent": {"450 nm": 37, "550 nm": 41, "633 nm": 43, "650 nm": 43}, "permittivity_at_633_nm": {"ε1": 10, "ε2": 14}, "interband_ε2": {"0.5 eV": 13, "0.75 eV": 11, "1 eV": 12, "1.25 eV": 12, "1.5 eV": 11, "2 eV": 14, "3 eV": 9.8, "5 eV": 8.4}, "colour_CIELAB": {"L*": 70, "a*": 0, "b*": 4, "C*": 4}, "sunlight_absorbed_by_an_opaque_piece_percent": 59, "daylight_through_a_10_nm_film_percent": 32, "width_of_hyperbolic_range_eV": 0.0, "absorption_of_a_small_sphere_in_water_um2_per_um3": {"400 to 700 nm": 14, "700 to 1350 nm": 3.9}, "mean_interband_ε2_from_800_to_2500_nm": 12}, "ground_state": {"method": "r²SCAN", "program": "dft", "energy_above_hull_meV_per_atom": 4, "magnetic_order": "ferromagnetic", "kind_of_order_is_decided_in_this_method": false}, "notes_on_the_results": {"notes": ["In this method it is a semimetal, whose few free carriers depend on how the Fermi level is smeared. Their plasma energy comes out about 0.3 eV (0.3 along a, 0.3 along b and 0.4 along c), which is too rough to count as a value, and the plasmon gets none either.", "Up to 8 eV, the mean ε₂ of the transitions between bands has local peaks of 13 at 0.5 eV and 14 at 2.0 eV. It is already over 1 at 0.3 eV, the lowest energy that is looked at, so no onset is given.", "At 633 nm, depending on the polarisation, it reflects 43% along a, 45% along b and 40% along c, a contrast of 5 points.", "The absorption of a small sphere of it in water has no strong, clear peak between 0.5 and 5 eV, but rises to 38 μm² per μm³ by 5 eV. The sphere's plasmon needs ε₁ near −3.5 and a small ε₂.", "From 6.94 eV to 7.23 eV, ε₁ is negative for one polarisation and positive for another, and that is the widest of several such stretches. But to count as hyperbolic it has to be larger in size than ε₂ in both, and no such range is 0.05 eV wide. Within that stretch it comes nearest at 7.06 eV, where ε is 0.27 + 6.8i along a, −0.25 + 6.4i along b and 0.08 + 6.2i along c.", "The remaining notes are on the crystal's structure and ground state.", "The magnetic order is undecided, since the lowest states are too close to rank with confidence.", "The ground state's bands, in r²SCAN, touch or overlap only slightly, and that functional can close a real gap."]}, "run_times": {"this_property": ["r²SCAN single point with independent-particle optics (20 atoms, 192 k-points, 195 empty bands, k·p interpolation between the k-points, spin-polarised): 4.0 h on 16 vCPUs (AMD EPYC)."]}}